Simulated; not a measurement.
{"property": "capture of carriers at a defect's level", "host": "wurtzite GaN", "formula": "GaN", "space_group": "P6_3mc", "defect": "Mg on a site of Ga next to a vacancy of Ga", "symbol": "Mg_Ga–v_Ga", "level": "(0/-1)", "method": "Every value is calculated by DFT, and not measured, in our plane-wave PAW DFT code. Each is under its method's name: the screened hybrid HSE06; DD-r²SCAN, which is r²SCAN with a share of 1/ε∞ = 0.184 of unscreened exact exchange; the middle-range hybrid HISS; or plain r²SCAN, whose gap is too narrow. The cell has 156 sites, on r²SCAN's lattice, with one mean-value k-point and smooth cutoffs centred on 480 eV (HSE06 and HISS) and 510 eV (DD-r²SCAN and r²SCAN). Each charge's start came from a search of many sites, shapes and spins in r²SCAN and HSE06, on an earlier build. HSE06 relaxed those starts. To find two states that a downhill path joins, one charge's structure is then given the other charge and relaxed. Each method relaxed both states at those spins, and followed each along the line through the minima, with closed shells kept unpolarised. Lower electronic states were searched for at both minima's structures, and not at the other points. The points take a looser SCF tolerance than the default, which moved a test's energy by under 0.2 meV. Where the carrier leaves its orbital on the defect, the difference of the two curves is extended as a straight line. Levels have Kumagai and Oba's correction (Phys. Rev. B 89, 195205), and count from that method's own band edges. The ions beyond the cell are added, as a second vibration that a point charge displaces, to the relaxation energies, Huang–Rhys factors, light, barriers and cross-sections. Cross-sections follow Alkauskas, Yan and Van de Walle (Phys. Rev. B 90, 075202), on each method's anharmonic curves. All take HSE06's electron–phonon coupling with the bands within 26 meV of the edge, uncorrected for the cell's charge, and a point charge's Sommerfeld factor at HSE06's harmonic mean mass. That analysis is by our own code. There is no spin–orbit coupling, dispersion term, vibrational entropy or narrowing of the gap by vibrations.", "lab_check": {"result": "This kind missed most of the marks that were set before it was compared with measurements. Only its levels passed. The figures are HSE06's, mostly for Si, Ge and GaN, and no gate oxide or silicon nitride was checked.", "levels": "Passed in HSE06 and DD-r²SCAN, and missed in the other two. 55 of 57 were found, and missed by 0.13 eV on average (10% of the gap), and by up to 0.67. DD-r²SCAN's missed by 0.13, HISS's by 0.18 and r²SCAN's by 0.28. Differences within a host missed by 0.14 eV, which is 90% of their mean size, though those over 0.2 eV had the right sign in 93% of pairs. The only three in oxides (Ga₂O₃ and ZnO) were all about 0.4 eV too shallow (34 to 71% of their depth). HSE06's gaps of GaN and AlN are 8% too narrow, and the other hybrids' 5 to 16% too wide. Oxides' gaps may be further off.", "relaxation_energies": "Missed. 20 were too large by 0.17 eV on average (53% of the measured mean), as an offset and not a factor, and the other hybrids' were larger still. In GaN about 0.07 eV of that comes from how the measured ones are defined. Changes within a host were good to 28%, and those over 0.1 eV had the right sign in 96% of pairs. Ten phonon energies were 37% too low, largely as they leave out the ions beyond the cell.", "light": "Missed. All 16 energies were too low, by 0.45 eV on average (17%; DD-r²SCAN's missed by 12% and HISS's by 11%) and by up to 1.3 in ZnO, though changes over 0.2 eV within a host all had the right sign. Ten widths in GaN were within 11% on average, but their order was unreliable.", "cross_sections": "Missed badly. 30 of 44 got a value. The 16 that release under three times their relaxation energy were off by a median factor of 10, and by up to 10⁵. The other 14 were off by a median factor of about 6,000, and by up to 10¹⁰ or more, nearly all too low, as were all 7 at attractive centres.", "barriers": "Missed. The cross-sections' own had a value for only 11, which missed by 0.02 eV on average, or as much as their size. Of the 16 classical barriers on the curves, 8 were under 0.1 eV, and the rest were 0.12 to 2.3 eV. So a high barrier or a small cross-section here doesn't show that the real capture is slow."}, "known_error": "A random sample, of 69 levels of 25 defects, was repeated in HSE06 in a cell about twice as large, at one k-point. In gaps over 2 eV the levels moved by 0.3% of the gap on average, the relaxation energies by 1.5% of their mean and the barriers by 5% of theirs. In narrower gaps those were 1.3%, 7% and 27%, the last mostly in a few cases. Cross-sections typically moved under twofold, but at worst by over 10⁵ (in Ge). By the later, fuller set of those repeats, about one in nine distances between the minima, and one in seven Huang–Rhys factors, moved by 10% or more. Searching 26 crossings in all coordinates changed their barriers by about 20% of their mean, and lowered 5 by over 0.1 eV. In a small cell, VASP's HSE06 repeated 172 sums of the two relaxation energies to 0.3% of their mean in the wider gaps, and to 0.5% in the narrower. In one more it ended in another electronic state, and was 55% higher. A barrier that rests on an extended curve is rough. Searching 61 defects again, with three times the random moves, found a lower state at 7 of their 183 stable charges (4%).", "definitions": "Q is the mass-weighted distance along the straight line from the higher charge's minimum (x = 0) to the lower's (x = 1). A charge's relaxation energy is its energy at the other's structure above its own minimum. Its phonon energy is from the cell's curvature along Q about that minimum, and its Huang–Rhys factor counts the phonons in its relaxation. A barrier on the curves is the least classical energy at which the two states meet, with the carrier at its band's edge. Tunnelling or a crossing off the line can make a real activation energy far lower, and a repulsive centre's field adds to it. Marcus's is (released − λ)²/4λ, for the mean relaxation energy λ, where the two are within twofold. A capture is inverted if it releases more than the final charge's relaxation energy. Light's energies are vertical ones, between the level and that band's edge. They're given where they lie in the gap and both charges keep the carrier on the defect, and don't show that it glows. A width is at half height, for a Gaussian. It takes one vibration along the line for all those in the cell, and so is narrower than they would give wherever soft and stiff ones both take part. A cross-section is for direct capture by many phonons alone, into one final structure, and is the coefficient over √(3kT/m), with the density-of-states mass. It leaves out capture through excited or hydrogen-like states, other vibrations, Auger capture and light, so a real one can be far larger. The carrier is taken to be in its band, though many oxides trap holes by themselves. A host's atom between the sites, with an empty site beside it, has sometimes just swung aside by about 1 Å, with its bonds whole. A small v is a vacancy.", "notes_with_values_in_HSE06_unless_they_name_another_method": ["Some of these results are doubtful; see the notes after them."], "band_gap_eV": {"HSE06": 3.21, "DD-r²SCAN": 3.69, "HISS": 4.06, "r²SCAN": 2.36}, "level_above_valence_band_eV": {"HSE06": 1.07, "DD-r²SCAN": 1.38, "HISS": 1.61, "r²SCAN": 0.42}, "distance_between_the_minima_u½Å": {"HSE06": 1.74, "DD-r²SCAN": 1.82, "HISS": 1.92, "r²SCAN": 1.23}, "longest_move_of_an_atom_Å": {"HSE06": 0.17, "DD-r²SCAN": 0.17, "HISS": 0.16, "r²SCAN": 0.08}, "part_of_each_relaxation_energy_from_ions_beyond_the_cell_eV": 0.14, "states": [{"charge": 0, "net_spin_μB": 2, "structure_in_HSE06": "One Mg lies on a 4-fold site of Ga, with 4 N at 2.02 to 2.06 Å. A 4-fold site of Ga is empty, 3.18 Å from the Mg.", "relaxation_energy_eV": {"HSE06": 0.52, "DD-r²SCAN": 0.59, "HISS": 0.71, "r²SCAN": 0.3}, "phonon_energy_meV": {"HSE06": 33, "DD-r²SCAN": 34, "HISS": 36, "r²SCAN": 30}, "Huang_Rhys_factor": {"HSE06": 13.0, "DD-r²SCAN": 15.0, "HISS": 18.0, "r²SCAN": 6.9}}, {"charge": -1, "net_spin_μB": 3, "structure_in_HSE06": "One Mg lies on a 4-fold site of Ga, with 4 N at 2.01 to 2.06 Å. A 4-fold site of Ga is empty, 3.17 Å from the Mg.", "relaxation_energy_eV": {"r²SCAN": 0.31}, "phonon_energy_meV": {"HSE06": 30, "DD-r²SCAN": 32, "HISS": 36, "r²SCAN": 31}, "Huang_Rhys_factor": {"HSE06": 10.0, "DD-r²SCAN": 11.0, "HISS": 15.0, "r²SCAN": 7.0}}], "electron_capture": {"reaction": "Mg_Ga–v_Ga(0) + e⁻ → Mg_Ga–v_Ga(-1)", "centre": "neutral", "energy_released_eV": {"HSE06": 2.14, "DD-r²SCAN": 2.31, "HISS": 2.45, "r²SCAN": 1.94}, "barrier_rests_on_an_extended_curve_in": "HSE06, DD-r²SCAN and HISS", "barrier_on_the_curves_eV": {"HSE06": "0.9 to 2.2, by whether the extension is straight or follows the carrier's eigenvalue, whose 0.9 is usually the nearer", "DD-r²SCAN": "1.0 to 2.1, by whether the extension is straight or follows the carrier's eigenvalue, whose 1.0 is usually the nearer", "HISS": "1.0 to 1.2, by whether the extension is straight or follows the carrier's eigenvalue, whose 1.0 is usually the nearer"}, "Marcus's_barrier_eV": {"HSE06": 1.56, "DD-r²SCAN": 1.52, "HISS": 1.17, "r²SCAN": 2.17}, "emitted_light_eV": {"HSE06": 1.75, "DD-r²SCAN": 1.85, "HISS": 1.82, "r²SCAN": 1.63}, "its_width_at_0_K_eV": {"r²SCAN": 0.32}, "absorbed_light_that_frees_the_carrier_eV": {"HSE06": 2.66, "DD-r²SCAN": 2.9, "HISS": 3.17, "r²SCAN": 2.25}, "no_cross_section": "No usable electron–phonon coupling was obtained."}, "hole_capture": {"reaction": "Mg_Ga–v_Ga(-1) + h⁺ → Mg_Ga–v_Ga(0)", "centre": "attractive", "energy_released_eV": {"HSE06": 1.07, "DD-r²SCAN": 1.38, "HISS": 1.61, "r²SCAN": 0.42}, "barrier_rests_on_an_extended_curve_in": "HSE06, DD-r²SCAN, HISS and r²SCAN", "barrier_on_the_curves_eV": {"r²SCAN": 0.01}, "Marcus's_barrier_eV": {"HSE06": 0.21, "DD-r²SCAN": 0.35, "HISS": 0.32, "r²SCAN": 0.01}, "emitted_light_eV": {"HSE06": 0.55, "DD-r²SCAN": 0.79, "HISS": 0.89, "r²SCAN": 0.12}, "its_width_at_0_K_eV": {"HSE06": 0.38, "DD-r²SCAN": 0.4, "HISS": 0.43}, "absorbed_light_that_frees_the_carrier_eV": {"HSE06": 1.46, "DD-r²SCAN": 1.84, "HISS": 2.24, "r²SCAN": 0.73}, "no_cross_section": "No usable electron–phonon coupling was obtained."}, "agreement_between_methods": {"the_level_lies": {"in the gap's lower half": "HSE06, DD-r²SCAN, HISS and r²SCAN"}, "the_electron's_capture_is": {"inverted": "HSE06, DD-r²SCAN, HISS and r²SCAN"}, "the_hole's_capture_is": {"inverted": "HSE06, DD-r²SCAN, HISS and r²SCAN"}, "range_of_λ_among_the_hybrids_as_percent_of_its_mean": 40}, "atoms_in_HSE06": {"orbital_that_takes_the_carrier": "By Löwdin's projections at x = 0.5 and one k-point, which can make like atoms differ, it has 78% on N5 (mostly p), and 2% on the half of the atoms that is furthest from the defect.", "bonds_and_near_distances_that_change_most_Å_from_0_to_-1": ["N5–N6 3.607 → 3.453", "N5–N7 3.629 → 3.484", "N5–N3 3.511 → 3.380", "Ga1–N5 1.946 → 1.885", "N5–Ga3 1.937 → 1.881", "N5–Ga2 1.937 → 1.882", "N9–Ga2 1.946 → 1.979", "Ga3–N10 1.941 → 1.973", "Ga1–N8 1.936 → 1.967"], "shortest_distances_between_a_vacancy's_neighbours_Å": ["N–N 3.51 → 3.38 (3.18 in the perfect crystal)", "N–N 3.53 → 3.51 (3.18 in the perfect crystal)", "N–N 3.61 → 3.45 (3.18 in the perfect crystal)", "N–N 3.63 → 3.48 (3.18 in the perfect crystal)", "N–N 3.61 → 3.60 (3.18 in the perfect crystal)", "N–N 3.64 → 3.61 (3.18 in the perfect crystal)"], "columns": "atom | place at x = 0, in Å from the defect's middle | move to x = 1, in Å | moments at x = 0 and 1, in μB | Bader charges likewise", "nearest_atoms": ["Mg1 | 0.82 -0.47 1.28 | -0.01 0.00 -0.01 | 0.03 0.03 | 1.69 1.69", "N1 | 0.77 -2.39 0.65 | 0.00 0.00 0.00 | 0.00 0.00 | -1.80 -1.81", "N2 | 2.46 0.53 0.65 | 0.00 0.00 0.00 | 0.00 0.00 | -1.80 -1.81", "N3 | -0.90 0.52 0.87 | 0.01 0.00 0.00 | 0.77 0.75 | -1.31 -1.33", "N4 | 0.77 -0.45 3.33 | 0.00 0.00 0.00 | 0.03 0.02 | -1.79 -1.79", "N5 | -2.62 -0.56 -1.99 | 0.14 0.08 0.06 | -0.75 0.20 | -1.21 -1.58", "N6 | -0.82 2.56 -2.00 | 0.00 -0.02 0.00 | 0.77 0.71 | -1.21 -1.25", "N7 | 1.01 -0.58 -1.99 | -0.01 0.01 0.00 | 0.77 0.73 | -1.22 -1.24", "Ga1 | -2.41 -0.45 -3.92 | 0.01 0.01 0.11 | -0.03 0.01 | 1.70 1.69", "Ga2 | -2.40 -2.34 -1.25 | 0.00 0.09 -0.03 | -0.02 0.01 | 1.69 1.69", "Ga3 | -4.05 0.51 -1.25 | 0.08 -0.04 -0.03 | -0.02 0.01 | 1.70 1.69", "N8 | -2.41 -2.29 -4.52 | 0.00 0.01 0.01 | -0.01 0.00 | -1.69 -1.69", "N9 | -4.01 -3.21 -1.92 | 0.00 -0.01 0.01 | -0.04 0.01 | -1.68 -1.69", "N10 | -5.61 -0.45 -1.92 | 0.00 0.01 0.01 | -0.04 0.01 | -1.68 -1.69"]}, "curves_in_HSE06": {"columns": "x | Q in u½Å | the cell's energy in eV above its own minimum, of Mg_Ga–v_Ga(0) | of Mg_Ga–v_Ga(-1). Brackets mark a point that the curve leaves out, as one charge's electrons are changing their state there or before it, and a dash one that wasn't obtained.", "points": ["-2.63 | -4.58 | 2.588 | (3.468)", "-1.92 | -3.34 | 1.393 | (2.143)", "-1.25 | -2.17 | 0.598 | (1.213)", "-0.60 | -1.05 | 0.141 | (0.601)", "0.00 | 0.00 | 0.000 | (0.250)", "0.25 | 0.44 | 0.024 | 0.150", "0.50 | 0.87 | 0.095 | 0.071", "0.75 | 1.31 | 0.213 | 0.019", "1.00 | 1.74 | 0.376 | 0.000", "1.69 | 2.94 | (1.009) | 0.165", "2.30 | 4.01 | (1.541) | 0.612", "2.94 | 5.12 | – | 1.403", "3.62 | 6.31 | – | 2.600"]}, "host_crystal": {"primitive_cell_Å": ["3.1839 0.0000 0.0000", "-1.5920 2.7574 0.0000", "0.0000 0.0000 5.1846"], "supercell_matrix": [[3, -1, 1], [-2, -3, 2], [1, -2, -2]], "nearest_image_Å": 12.6, "means_over_directions_in_r²SCAN": {"optical_permittivity": 5.43, "static_permittivity": 9.95, "mean_longitudinal_optical_phonon_meV": 91}, "masses_of_one_band_and_valley_in_HSE06": {"electron": {"density_of_states": 0.2, "harmonic_mean": 0.2}, "hole": {"density_of_states": 1.4, "harmonic_mean": 0.51}}}, "notes_on_the_results": {"notes_with_values_in_HSE06_unless_they_name_another_method": ["This Mg_Ga–v_Ga(0) lies 0.13 eV above the lowest that was found at that charge, which has a net spin of 0 μB against this one's 2. The level between the two charges' lowest states is at 1.20 eV from the valence band's edge.", "Mg_Ga–v_Ga(0) has opposed moments, and may be a broken-symmetry stand-in for its true spin state.", "In the search for starts Mg_Ga–v_Ga(-1) had another spin within 0.1 eV, so its spin is undecided.", "One carrier changes the net spin by only 1 μB, so no single capture joins the two charges' lowest states.", "In HSE06, DD-r²SCAN and HISS Mg_Ga–v_Ga(-1) changes its electronic state on the way to the conduction band, probably as its remaining hole hops to the carrier's atom. Its curve is extended from before that change."]}, "run_times": ["HSE06 relaxation and search for lower electronic states in our DFT code, 4 runs (155 atoms): 21 to 40 s each on one H100.", "HSE06 in our DFT code: both charges' relaxations, the points of both curves, and the searches for lower electronic states (155 atoms): 214 s on one H100.", "HSE06 relaxation of the perfect supercell, and band edges in the primitive cell, in our DFT code (156 atoms): 19 s on one H200.", "HSE06 electron–phonon couplings with the band edges in our DFT code (155 atoms): 153 s on one H100.", "DD-r²SCAN in our DFT code: both charges' relaxations, the points of both curves, and the searches for lower electronic states (155 atoms): 266 s on one H100.", "DD-r²SCAN relaxation of the perfect supercell, and band edges in the primitive cell, in our DFT code (156 atoms): 17 s on one H200.", "HISS in our DFT code: both charges' relaxations, the points of both curves, and the searches for lower electronic states (155 atoms): 312 s on one H100.", "HISS relaxation of the perfect supercell, and band edges in the primitive cell, in our DFT code (156 atoms): 28 s on one H200.", "r²SCAN in our DFT code: both charges' relaxations, the points of both curves, and the searches for lower electronic states (155 atoms): 1,085 s on 32 vCPUs (Intel Xeon 6975P-C).", "r²SCAN relaxation of the perfect supercell, and band edges in the primitive cell, in our DFT code (156 atoms): 12 s on one H200."]}